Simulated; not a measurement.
{"formula": "Tb3ONSe2", "space_group": "C2/m", "property": "point defect", "of": {"defect": "O on Se's site", "site": ["Se", "4i", 0.2141, 0, 0.1497]}, "method": {"name": "r²SCAN supercell at one k-point, searched from several starting structures in PBEsol, relaxed in VASP, given its energies by single points in our DFT code, corrected for its size, and set against HSE06's band edges", "program": "VASP 6.6.1 for the supercells' structures, with our DFT code for their energies, our DFT code for the band edges and the permittivity, and pydefect 0.10.1 for the correction", "known_error": "This sort of defect wasn't checked systematically, but donors' levels deeper than 0.1 eV were 0.4 eV from measured ones on average, and anion vacancies' 0.6 eV, and localised holes were up to 0.8 eV too deep; formation energies were 0.5 eV off for Schottky and Frenkel pairs, nearly all in halides, and a like calculation of neutral oxygen vacancies was 0.8 eV off. All those tests but the oxygen vacancies' had VASP's energies for the supercells, and not our DFT code's. The cells weren't relaxed again in our DFT code, which would usually change the energies only slightly."}, "notes": ["Aligned by the mean electrostatic potential, HSE06's valence-band top lies 0.35 eV below r²SCAN's, and its conduction-band bottom 0.13 eV above r²SCAN's, whose gap is 2.45 eV with the supercell's settings. The 4f electrons of Tb are held in the core, so any band edge, level or trapping that they would bring is left out. Unless it is said below, a deep level stays put while those edges move, so its depth changes by that edge's shift.", "A real Tb ion may take a hole itself, and turn tetravalent, so a state or level that has holes on other atoms may not be real.", "N₂ and O₂ are taken as no richer than at 1000 K and 1 bar, and all else is at 0 K.", "The remaining notes are on the crystal's structure and ground state.", "Tb is calculated as trivalent, with its 4f electrons held in the core, so their moment and levels are left out. Its PAW file is pslibrary's, regenerated with an added f projector that was set by agreement with VASP.", "Tb's filled 4f level can really lie above the anions' bands, and narrow the gap greatly.", "The gap in r²SCAN is usually too narrow, unless a real 4f level lies inside it."], "caution": "Some of these results are doubtful; see the notes after them.", "structure": {"cell": {"a": 15.548, "b": 3.914, "c": 9.753, "beta": 98.17}, "sites": [["Tb", "4i", 0.0476, 0, 0.2586], ["Tb", "4i", 0.1943, 0, 0.675], ["Tb", "4i", 0.3926, 0, 0.0555], ["O", "4i", 0.4627, 0, 0.8623], ["N", "4i", 0.0952, 0, 0.811], ["Se", "4i", 0.2141, 0, 0.1497], ["Se", "4i", 0.3702, 0, 0.5289]], "relaxed_in": "r²SCAN", "starting_structure": "a calculated one from the Materials Project"}, "values": {"host_band_gap_eV": 2.94, "stable_charges": [1, 0], "transition_levels": [{"charges": "+1/0", "above_valence_band_eV": 0.07, "below_conduction_band_eV": 2.86}], "formation_energy_with_fermi_level_at_valence_band_top_eV": {"+1": 1.4, "0": 1.47}, "formation_energy_with_fermi_level_in_mid_gap_eV": 1.47, "growth_for_these_energies": {"favours_the_defect": "most", "chemical_potentials_from_elements_at_0_K_eV": {"O": -4.82, "Se": -1.88}, "in_equilibrium_with": ["solid Tb₄N₂Se₃ from the Materials Project", "solid Tb₂O₂Se from the Materials Project", "solid TbN from the Materials Project"]}, "opposite_growth": {"chemical_potentials_from_elements_at_0_K_eV": {"O": -4.77, "Se": -1.68}, "in_equilibrium_with": ["solid Tb₄N₂Se₃ from the Materials Project", "solid Tb₂O₂Se from the Materials Project", "solid Tb₃NSe₃ (structure by analogy)"], "adds_to_formation_energy_eV": 0.16}, "unpaired_electrons": {"+1": 1, "0": 0}}, "ground_state": {"method": "r²SCAN", "program": "our DFT code", "energy_above_hull_meV_per_atom": 2, "magnetic_order_without_4f_moments": "none"}, "notes_on_the_results": {"notes": ["Charges from +2 to −2 were calculated, in a supercell of 56 atoms whose images lie 9.7 Å apart. There, at one mean-value k-point, away from Γ, VASP relaxed 17 defect structures with PBEsol, and then, with r²SCAN, the best at each charge that the defect held. A relaxation stops, often at its first step in the second functional, once it is predicted to gain under 4 meV more in the first or 8 meV in the second, and that gain is counted. One that runs out of steps may have up to 50 meV left. The size correction (after Kumagai and Oba) uses a static permittivity of 13.0 to 16.6 by axis. Of two sites it is on the one that is lowest at a charge of 0, by 0.51 eV in PBEsol. Its other charges were started only there, and on another site its levels may differ.", "The formation energies and levels are from single points in our DFT code with r²SCAN, at the same k-point, on the structures that VASP relaxed: the perfect cell's and the defect's at charges of +2 and 0, and also as the trapped hole distorts it. The elements' energies are our DFT code's too, as the chemical potentials are. The structures, the spins and the orbitals that decide which states count are VASP's. So are r²SCAN's own gap and band edges above. Our DFT code holds the 4f electrons of Tb in the core too, with an f projector that was set by agreement with VASP.", "At the level (+1/0) the hole is localised on a single N (one with 4 Tb neighbours). Its energy is taken from the orbital that it empties, in the distorted cell with that orbital filled, since r²SCAN would spread it out, and moves with the valence-band top from r²SCAN to HSE06. In our tests holes that spread this far over their neighbours came out 0.2 to 0.3 eV too deep in a cell of the usual size.", "At a charge of 0, it has 4 Tb at 2.20 to 3.23 Å and 2 O at 3.45 to 3.48 Å, where Se had 6 Tb at 2.84 to 3.10 Å and 2 O at 3.36 Å (of which 2 Tb are now 3.70 Å away), and lies 0.7 Å off the site. At a charge of +1 the defect has the localised hole. 42% of its orbital is on one N, with 14% on one Tb nearby. The N's 4 bonds to Tb, of 2.22 to 2.34 Å, lengthen by between 0.06 and 0.10 Å.", "The competing phases have Tb only as trivalent, so a real phase with another valence could raise the defect's least cost. These energies put the crystal 2 meV per atom above its competing phases of other formulas, which is within the functional's error, so it is taken as level with them, which narrows the chemical potentials' range or fixes them.", "These further numbers aren't settled. The distortion that traps the hole costs 0.44 eV, so that its light would peak at 2.43 eV.", "With the Fermi level at the valence-band top, the formation energy is 4.06 eV at a charge of +2. By these runs that charge is never stable, and in a larger cell the defect may not keep it.", "At a charge of +1 the hole is no deeper than so loose a carrier can come out too deep, so it may not be localised at all. The level (+1/0) lies so near the valence-band top that the charge +1 may not be stable. An electron that might trap itself beside it wasn't sought. Only the nearest neighbours are listed, so longer bonds may be left out. HSE06 often makes so wide a gap too narrow, by a few tenths of an eV or, in the widest, by over 2 eV, so levels may lie further from one edge or both than is given, and one just inside the true gap may be missed. The edges' error also passes into the formation energies of charged states, and of those with a shallow or localised carrier."]}, "run_times": {"this_property": ["Our DFT code, r²SCAN single point (14 atoms, 36 k-points): 11 s on 4 vCPUs (AMD EPYC).", "Our DFT code, HSE06 single point with band energies (14 atoms, 36 k-points, bands at 2 k-points): 2.6 min on 16 vCPUs (AMD EPYC).", "Our DFT code, r²SCAN single point with band energies (14 atoms, 81 k-points, bands at 4 k-points): 24 s on 4 vCPUs (AMD EPYC).", "Our DFT code, r²SCAN DFPT Γ-point phonons, permittivity and Born charges with their ground state (14 atoms, 60 k-points, 768-point k-mesh for the field's response in a reduced basis): 24 min on 16 vCPUs (AMD EPYC).", "pydefect, finite-size charge corrections, 19 runs: 2 to 4 s each on 4 vCPUs, summing to 51 s.", "Our DFT code, r²SCAN single point, 4 runs (56 atoms, 1 k-point): from 14 s to 32 s on 16 vCPUs (Intel Xeon), summing to 1.8 min.", "Our DFT code, r²SCAN single point with band energies (14 atoms, 81 k-points, bands at 14 k-points): 15 s on 16 vCPUs (Intel Xeon).", "Its runs, timed or not, include those on the perfect crystal, and any on an element, but not those behind its hull of competing phases."]}}